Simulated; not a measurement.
{"formula": "TlYGeBr6", "space_group": "P312", "property": "orbital make-up of the electronic states", "method": {"name": "r²SCAN+rVV10, with Löwdin's projections of the states", "program": "our DFT code", "known_error": "In our tests on 61 crystals, our DFT code and VASP agreed within 0.05 eV on a centre and 1 point on a share nine times in ten, but another choice of orbitals often changes a share by 10 to 60% of itself, and typically moves a centre by 0.1 eV, or by 0.3 for an early metal's d and 0.7 for a metal's p."}, "notes": ["Our DFT code projects the states on free atoms' orbitals, made orthogonal by Löwdin's method, and our own script averages over energy, so counts and shares are approximate.", "A shell's centre is the mean energy of the middle 80% of its filled states, over all its element's atoms, and its marks are the means around their 10% and 90% points. Its count includes its share of the bonds, so a formally empty shell has one too.", "Energies are from the valence-band top, and states are counted down to −17 eV. A shell may have gaps between its marks, so its centre is a mean and needn't be a level. Weight in a distant band can pull a mark far out, and the centre too.", "The shares of the highest filled and the lowest empty state are means over any states that are degenerate with them. Those within 0.3 eV can differ, since a flatter band nearby can outweigh that state.", "The rest of the states lies in shells that aren't named, such as most elements' outer s, or in no orbital, as between the atoms. Most metals' empty p shells aren't projected on, so their neighbours' counts and shares take in part of that weight.", "The d shell of Y is wide enough to take in part of the neighbours' states, so its weight in the filled states can be too high.", "These states are calculated without spin–orbit coupling, which would split Br 4p and Tl 6p.", "The remaining notes are on the crystal's structure and ground state.", "The gap of a halide in r²SCAN+rVV10 is typically 25 to 35% too narrow, by our tests.", "With spin–orbit coupling a gap in r²SCAN+rVV10 is usually too narrow, so it needn't be nearer the real one than the gap without."], "values": {"filled_shells": {"Tl 6s": {"electrons_per_atom": 2.0, "centre_eV": -3.66, "lower_mark_eV": -4.9, "upper_mark_eV": -0.8}, "Tl 6p": {"electrons_per_atom": 0.8, "centre_eV": null, "lower_mark_eV": null, "upper_mark_eV": -1.7}, "Y 4d": {"electrons_per_atom": 1.7, "centre_eV": null, "lower_mark_eV": null, "upper_mark_eV": -1.3}, "Ge 4s": {"electrons_per_atom": 2.0, "centre_eV": -6.01, "lower_mark_eV": -8.6, "upper_mark_eV": -0.3}, "Ge 4p": {"electrons_per_atom": 1.6, "centre_eV": null, "lower_mark_eV": null, "upper_mark_eV": -2.3}, "Br 4p": {"electrons_per_atom": 5.3, "centre_eV": -2.19, "lower_mark_eV": -3.6, "upper_mark_eV": -1.1}}, "shares_within_0.3_eV_of_the_valence_band_top_percent": {"Br 4p": 67, "Ge 4s": 21, "Tl 6s": 5, "Y 4d": 4, "Tl 6p": 1, "the rest": 1}, "shares_within_0.3_eV_of_the_conduction_band_bottom_percent": {"Ge 4p": 38, "Y 4d": 26, "Tl 6p": 17, "Br 4p": 9, "the rest": 9}, "shares_of_the_highest_filled_state_percent": {"Br 4p": 63, "Ge 4s": 17, "Tl 6s": 14, "Y 4d": 5, "the rest": 1}, "shares_of_the_lowest_empty_state_percent": {"Ge 4p": 49, "Tl 6p": 19, "Y 4d": 11, "Br 4p": 9, "the rest": 12}}, "structure": {"cell": {"a": 7.232, "c": 6.89}, "sites": [["Tl", "1a", 0, 0, 0], ["Y", "1d", "1/3", "2/3", 0.5], ["Ge", "1f", "2/3", "1/3", 0.5], ["Br", "6l", -0.0001, 0.3721, 0.2658]], "relaxed_in": "r²SCAN+rVV10", "starting_structure": "a calculated one from the Alexandria database"}, "ground_state": {"method": "r²SCAN+rVV10", "program": "our DFT code", "energy_above_hull_meV_per_atom": 29, "magnetic_order": "none"}, "notes_on_the_results": {"notes": ["Part of Tl 6p lies far down, among the s bands, which pull its lower mark down to −14.5 eV, and can pull its centre too, which comes out at −4.77 eV, so neither is given as a value.", "Part of Y 4d lies far down, among the s bands, which pull its lower mark down to −13.7 eV, and can pull its centre too, which comes out at −3.60 eV, so neither is given as a value.", "Part of Ge 4p lies far down, among the s bands, which pull its lower mark down to −13.8 eV, and can pull its centre too, which comes out at −4.31 eV, so neither is given as a value."]}, "run_times": {"this_property": ["Our DFT code, r²SCAN+rVV10 single point with density of states (9 atoms, 4×4×4 k-mesh, 648-point k-mesh for the density of states): 15 s on 16 vCPUs (AMD EPYC)."]}}